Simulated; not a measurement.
{"formula": "ZrMn4Al", "space_group": "F-43m", "property": "plasma frequency and Fermi velocity", "method": {"name": "r²SCAN", "program": "The DFT code and BoltzTraP2 26.3.1", "known_error": "In our tests on 28 metals, its plasma frequencies missed the measured ones by 13% in the median and were mostly too high, most of all in the magnets Fe and FeSn, at 1.7 and 2.6 times the measured."}, "notes": ["BoltzTraP2 interpolated the bands from 280 irreducible k-points. The sums over the Fermi surface are at 300 K, without spin–orbit coupling, averaged over magnetic domains. The plasma frequency is Drude's, unscreened. All electrons are taken to have one mean free path λ, which isn't calculated. Correlations that make electrons heavier are left out.", "These are the figures of the magnetic order that is given, and can change much with that order.", "The remaining notes are on the crystal's structure and ground state.", "r²SCAN can give a metal moments that are too large, or that the real one lacks, and can choose the wrong order."], "caution": "The crystal's structure or ground state is in some doubt; see the notes after the results.", "values": {"plasma_frequency_eV": 2.04, "rms_fermi_velocity_1e5_m_per_s": 1.85, "resistivity_times_mean_free_path_1e-16_ohm_m2": 24.2}, "structure": {"cell": {"a": 7.09}, "sites": [["Zr", "4a", 0, 0, 0], ["Mn", "16e", 0.6235, 0.6235, 0.6235], ["Al", "4c", 0.25, 0.25, 0.25]], "relaxed_in": "r²SCAN", "starting_structure": "a calculated one from the Alexandria database"}, "ground_state": {"method": "r²SCAN", "program": "dft", "energy_above_hull_meV_per_atom": 82, "magnetic_order": "antiferromagnetic"}, "notes_on_the_results": {"notes": ["On their own k-mesh, these sums have 0.69 states per eV and atom at the Fermi level.", "The remaining notes are on the crystal's structure and ground state.", "In its magnetic order, a distortion strains the crystal by up to 1.3% and shifts atoms by up to 0.04 Å, which is averaged out in the structure that is given."]}, "run_times": {"this_property": ["r²SCAN single point with band energies, 5 runs (12 atoms, 490 k-points, spin-polarised): from 23 s (bands at 50 k-points) to 67 s (bands at 320 k-points) on 16 vCPUs (AMD EPYC), summing to 4.0 min.", "BoltzTraP2, band interpolation and Boltzmann transport, 3 runs (12 atoms, 14 bands): from 5 s (50 irreducible k-points) to 5 s (280 irreducible k-points) on 4 vCPUs (Intel Xeon), summing to 15 s.", "Together these used 65 vCPU-minutes."]}}